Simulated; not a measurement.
{"formula": "Y4C2Sb", "space_group": "Cmcm", "property": "core-level shift in X-ray photoemission", "of": {"line": "Y 3d", "reference": "yttrium, in space group 194"}, "method": {"name": "r²SCAN without spin–orbit coupling, with a core electron lifted to the Fermi level on one atom in a supercell of 70 atoms, and the valence electrons relaxed (ΔSCF). Our own script subtracts the reference crystal's result", "program": "VASP 6.6.1", "known_error": "Our only tests on magnets were ten lines of Fe, Co, Ni, NiO, Co₃Sn₂S₂, CuBi₂O₄ and VN (to which r²SCAN gives moments), of which divalent Cu's lay 1.5 eV below the measured one, and the others from 0.7 below to 0.4 above, while in ionic oxides without moments most lines were about 1 eV too high."}, "notes": ["The sites of Y are numbered as the structure lists them, and a value without a site is the mean over its atoms.", "A positive shift is a higher binding energy than the reference's. The initial-state part is from the level's depth in the ground state, and the screening part is positive where the hole is screened less well than in the reference. Satellites, vibrations and surfaces are left out.", "The level's depth is from the crystal's own cell, and the screening part from two runs of the supercell with the same settings, with the hole and without. There the hole's atom is a species of its own, and the others may have softer PAW files.", "The reference was calculated at its measured structure.", "The remaining notes are on the crystal's structure and ground state.", "r²SCAN can give a metal moments that are too large, or that the real one lacks, and can choose the wrong order."], "caution": "The crystal's structure or ground state is in some doubt; see the notes after the results.", "values": {"binding_energy_from_the_fermi_level_eV": 155.7, "binding_energy_shift_eV": -0.1, "initial_state_part_eV": -0.63, "screening_part_eV": 0.54, "binding_energy_from_the_fermi_level_by_site_eV": {"Y1": 156.21, "Y2": 155.84, "Y3": 155.38}, "binding_energy_shift_by_site_eV": {"Y1": 0.41, "Y2": 0.04, "Y3": -0.42}, "initial_state_part_by_site_eV": {"Y1": -0.17, "Y2": -0.35, "Y3": -1.0}, "screening_part_by_site_eV": {"Y1": 0.59, "Y2": 0.39, "Y3": 0.58}, "counted_from": "the Fermi level", "reference_counted_from": "the Fermi level"}, "structure": {"cell": {"a": 3.848, "b": 12.315, "c": 12.808}, "sites": [["Y", "4a", 0, 0, 0], ["Y", "4c", 0, 0.4207, 0.25], ["Y", "8f", 0, 0.2614, 0.6029], ["C", "8f", 0, 0.3638, 0.0587], ["Sb", "4c", 0, 0.1105, 0.25]], "relaxed_in": "r²SCAN", "starting_structure": "a calculated one from the Alexandria database"}, "ground_state": {"method": "r²SCAN", "program": "our DFT code", "energy_above_hull_meV_per_atom": 9, "magnetic_order": "ferromagnetic", "kind_of_order_is_decided_in_this_method": false}, "notes_on_the_results": {"notes": ["The spins were started in the crystal's ferromagnetic order. The reference, yttrium, is calculated with no moments allowed, so any shift includes what the moments themselves do.", "The remaining notes are on the crystal's structure and ground state.", "The magnetic order is undecided, since a rougher run with opposed spins, which are slight within the atomic spheres, ended near or below parallel spins and wasn't followed up."]}, "run_times": {"this_property": ["VASP, r²SCAN ground state with its core levels, 2 runs: 54 s (2 atoms, 3,888 k-points) and 13 min (14 atoms, 324 k-points, spin-polarised) on 16 vCPUs (Intel Xeon).", "VASP, r²SCAN ΔSCF core-level binding energy from a ground state and a core-hole run, 4 runs: from 9.4 min (36 atoms, 3×3×3 k-mesh) to 95 min (70 atoms, 16 k-points, spin-polarised) on 16 vCPUs, summing to 2.9 h.", "Together these used 51 vCPU-hours.", "Its runs, timed or not, include those on its reference."]}}